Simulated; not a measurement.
{"formula": "Ba3Y2O6", "space_group": "I4/mmm", "property": "point defect", "of": {"defect": "Cl on O's site", "site": ["O", "4e", 0, 0, 0.3001]}, "method": {"name": "r²SCAN supercell at one k-point, searched from several starting structures in PBEsol, relaxed in VASP, given its energies by single points in our DFT code, corrected for its size, and set against HSE06's band edges", "program": "VASP 6.6.1 for the supercells' structures, with our DFT code for their energies, our DFT code for the band edges and the permittivity, and pydefect 0.10.1 for the correction", "known_error": "Twenty donors' levels were 0.15 eV from measured ones on average, but the seven deeper than 0.1 eV were 0.4 off and the worst 1.4; formation energies were 0.5 eV off for Schottky and Frenkel pairs, nearly all in halides, and a like calculation of neutral oxygen vacancies was 0.8 eV off. All those tests but the oxygen vacancies' had VASP's energies for the supercells, and not our DFT code's. The cells weren't relaxed again in our DFT code, which would usually change the energies only slightly."}, "notes": ["Charges from +1 to −1 were calculated, in a supercell of 55 atoms whose images lie 9.8 Å apart. There, at one mean-value k-point, away from Γ, VASP relaxed nine defect structures with PBEsol, and then, with r²SCAN, the best at each charge that the defect held. A relaxation stops, often at its first step in the second functional, once it is predicted to gain under 4 meV more in the first or 8 meV in the second, and that gain is counted. One that runs out of steps may have up to 50 meV left. The size correction (after Kumagai and Oba) uses a static permittivity of 21 to 59 by axis. Of two sites it is on the one that is lowest at a charge of +1, by 0.56 eV in PBEsol. Its other charges were started only there, and on another site its levels may differ.", "The remaining notes are on the crystal's structure and ground state.", "The gap in r²SCAN is typically 20 to 30% too narrow, by our tests."], "caution": "Some of these results are doubtful; see the notes after them.", "structure": {"cell": {"a": 4.374, "c": 21.475}, "sites": [["Ba", "2a", 0, 0, 0], ["Ba", "4e", 0, 0, 0.1828], ["Y", "4e", 0, 0, 0.3987], ["O", "4e", 0, 0, 0.3001], ["O", "8g", 0, 0.5, 0.0826]], "relaxed_in": "r²SCAN", "starting_structure": "a calculated one from the Materials Project"}, "values": {"host_band_gap_eV": 3.99, "stable_charges": [1, 0], "further_charges_may_be_stable": true, "transition_levels": [{"charges": "+1/0", "above_valence_band_eV": null, "below_conduction_band_eV": null}], "formation_energy_with_fermi_level_at_valence_band_top_eV": {"+1": -2.2, "0": null}, "formation_energy_with_fermi_level_in_mid_gap_eV": -0.21, "growth_for_these_energies": {"favours_the_defect": "most", "chemical_potentials_from_elements_at_0_K_eV": {"Cl": -4.7, "O": -5.46}, "in_equilibrium_with": ["the phases into which the crystal would decompose, in its place", "solid BaO from the Materials Project", "solid BaY₂O₄ from the Materials Project", "solid Ba₂O from our own calculations", "solid Ba₂YO₃Cl from OQMD"]}, "unpaired_electrons": {"+1": 0, "0": 1}}, "ground_state": {"method": "r²SCAN", "program": "our DFT code", "energy_above_hull_meV_per_atom": 48, "magnetic_order": "none"}, "notes_on_the_results": {"notes": ["Aligned by the mean electrostatic potential, HSE06's valence-band top lies 0.74 eV below r²SCAN's, and its conduction-band bottom 0.34 eV above r²SCAN's, whose gap is 2.91 eV with the supercell's settings. Unless it is said below, a deep level stays put while those edges move, so its depth changes by that edge's shift.", "The formation energies and levels are from single points in our DFT code with r²SCAN, at the same k-point, on the structures that VASP relaxed: the perfect cell's and the defect's at charges of +1 and 0, and also as the trapped electron distorts it. The elements' energies are our DFT code's too, as the chemical potentials are. The structures, the spins, the orbitals that decide which states count and the relaxation that follows a capture are VASP's. So are r²SCAN's own gap and band edges above.", "It isn't known whether the defect can turn negative.", "At a charge of +1, it has 1 Y at 2.59 Å and 5 Ba at 2.89 to 3.37 Å, where O had 1 Y at 2.12 Å and 5 Ba at 2.52 to 3.11 Å. At a charge of 0 the defect has the localised electron. It is shared by two Y, which close from 4.03 to 3.86 Å and hold 37% and 20% of its orbital.", "These energies put the crystal 48 meV per atom above its competing phases of other formulas, so it is taken as level with them, which narrows the chemical potentials' range or fixes them.", "The following capture's numbers are only for information, and aren't settled, since the energy of one of its two charges isn't. At a charge of 0 the defect can capture a hole from the valence-band top, which frees 3.35 eV. The atoms then move, by 4.3 amu^½ Å in mass-weighted distance, and give 0.89 eV to phonons, so the emission peaks at 2.46 eV. Of that relaxation, 0.41 eV is the correction for the cell's size, mostly for the ions' polarisation beyond it. The motion and its forces are only those within the cell. By the forces that set off that motion, the phonons' mean energy is 46 meV, and so the Huang–Rhys factor is 19. That makes the band 0.48 eV wide at half its height in the cold, and 0.56 eV at 300 K. The two states' parabolas cross 1.7 eV up, which is the classical barrier to capture without light. Any error in HSE06's gap passes into these energies.", "At a charge of −1 the extra electrons spread widely from each of the search's usual starting structures that settled in PBEsol, whose conduction band lies too low. So three distorted starting structures were relaxed again at a k-point where that band lies 0.34 eV higher. None gave a settled structure with those electrons localised in the gap. A DX centre isn't ruled out.", "At a charge of 0 the electron is loosely trapped. In our tests such ones came out up to 1.1 eV deeper than in HSE06, so that charge's energy and levels aren't settled.", "These numbers aren't settled, and are only for information. With the Fermi level at the valence-band top, the formation energy came out at 1.15 eV at a charge of 0. A localised carrier's energy is from an orbital of the distorted cell without it, and moves with its band edge from r²SCAN to HSE06. Counted from the valence-band top, the runs put the level (+1/0) at 3.35 eV.", "Cl₂ and O₂ are taken as no richer than at 1000 K and 1 bar, and all else is at 0 K. With the Fermi level less than 2.20 eV above the valence-band top its energy is below zero, so it would form until it had pushed the Fermi level back. The supercell's shape and volume were held, and the strain around this Cl reaches its images, so the formation energies may be too high or too low.", "Only the nearest neighbours are listed, so longer bonds may be left out. HSE06 often makes so wide a gap too narrow, by a few tenths of an eV or, in the widest, by over 2 eV, so levels may lie further from one edge or both than is given, and one just inside the true gap may be missed. The edges' error also passes into the formation energies of charged states, and of those with a shallow or localised carrier.", "The remaining notes are on the crystal's structure and ground state.", "Learned potentials relaxed some other structures of this formula and put them higher, and DFT didn't calculate them, so one may still be lower."]}, "run_times": {"this_property": ["Our DFT code, r²SCAN single point, 5 runs: from 3 s (11 atoms, 64 k-points) to 2.3 min (55 atoms, 1 k-point, spin-polarised) on 4 vCPUs, summing to 4.0 min.", "Our DFT code, HSE06 single point (11 atoms, 64 k-points): 11 min on 16 vCPUs (AMD EPYC).", "Our DFT code, r²SCAN single point with band energies (11 atoms, 147 k-points, bands at 4 k-points): 9 s on 4 vCPUs (AMD EPYC).", "Our DFT code, r²SCAN DFPT Γ-point phonons, permittivity and Born charges with their ground state (11 atoms, 72 k-points, further k-points of its own for the field's response): 20 s on 16 vCPUs (AMD EPYC).", "pydefect, finite-size charge corrections, 12 runs: 2 to 4 s each on 4 vCPUs (AMD EPYC), summing to 32 s.", "Our DFT code, r²SCAN single point with band energies (11 atoms, 147 k-points, bands at 15 k-points): 18 s on 4 vCPUs (Intel Xeon).", "Its runs, timed or not, include those on the perfect crystal, and any on an element, but not those behind its hull of competing phases."]}}